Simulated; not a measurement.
{"material": "amorphous Si₆₈Ge₂₀B₁₂ oxide", "family": "silicate glasses and oxynitrides", "design": {"base": "Si", "second": "Ge", "second_percent": 20, "third": "B", "third_percent": 12, "fourth": null, "fourth_percent": 0, "nitrogen": 0}, "nominal_atomic_percent": {"B": 4.08, "Ge": 6.8, "O": 65.99, "Si": 23.13}, "method": "One cell of this glass, which learned potentials quenched from the melt and DFT then relaxed. One cell's values scatter about the glass's. Springs kept the hot anions from pairing. So fast a quench leaves more disorder than a real glass has, and the composition may really crystallise or unmix. VASP then calculated the cells in r²SCAN+rVV10 at one k-point, without spin. A cell counts as relaxed if no force is over 0.15 eV/Å. A learned potential proposes how the ions follow a strain or a field, and directions in which it slides are pinned. That can leave one cell's modulus a fifth too high. The moduli are Voigt's averages, an upper bound. Neighbours are counted within 1.32 times the cation's usual distance to its three nearest anions, and their means are over the cations. The mean bond length averages each kind of bond's median. The formation energy is from the elements' crystals and molecules, whose runs had their own cutoff and k-meshes, with no correction. The electrons' responses are plain r²SCAN's. The spectrum is of independent electrons on a finer mesh, with the empty bands raised by HSE06's shift. Tauc's line is fitted where α is 30,000 to 100,000 per cm, and no gap is given where it ends well below the cells' lowest transitions. The index is at 633 nm, from ε∞ in a finite field, with that spectrum's dispersion.", "check_against_measurements": {"summary": "Against measurements on dense films and bulk glasses of oxides and oxynitrides, this method's mean error, and its root-mean-square error in a change, were: density 1% low and 5% (45 cases); Young's modulus 18% low and 21% (29 cases); index 1% high and 3% (34 cases); dielectric constant κ 3% low and 37% (76 cases); Tauc gap 13% low and 23% (31 cases, and 1 with no value). Over amorphous materials of all sorts, they were 1% high and 2% for 50 bond lengths, and 1% high and 13% for 53 coordination numbers. No formation energy or thermal conductivity was compared.", "properties": {"density": {"bar": "met", "least_change_taken_as_resolved": "12%"}, "Young's modulus": {"bar": "missed, with an error in a change of 21% (23% among films), against a bar of 11% and 64% for predicting no change", "least_change_taken_as_resolved": "26%"}, "refractive index": {"bar": "missed, with an error in a change of 4.1% among films, against a bar of 3.5% and 19% for predicting no change", "least_change_taken_as_resolved": "7%"}, "dielectric constant κ": {"bar": "missed, with an error in a change of 37% (45% among films), against a bar of 15% and 90% for predicting no change", "least_change_taken_as_resolved": "45%"}, "Tauc gap": {"bar": "missed, with an error in a change of 23%, against a bar of 9% and 39% for predicting no change", "least_change_taken_as_resolved": "26%"}, "mean bond length": {"bar": "missed, with an error in a change of 2.7% among films, against a bar of 2% and 22% for predicting no change", "least_change_taken_as_resolved": "4%"}, "mean coordination number": {"bar": "missed, with an error in a change of 13% (15% among films), against a bar of 10% and 69% for predicting no change", "least_change_taken_as_resolved": "17%"}}}, "atoms_in_the_cell": {"B": 4, "Ge": 7, "O": 66, "Si": 23}, "density_g_per_cm3": 2.553, "youngs_modulus_gpa": 65.74, "mean_coordination": 3.853, "mean_bond_length_angstrom": 1.624, "formation_energy_ev_per_atom": -2.658, "static_dielectric_constant": 4.326, "refractive_index": 1.503, "tauc_gap_ev": 5.801, "bulk_modulus_gpa": 39.989, "shear_modulus_gpa": 26.811, "electronic_dielectric_constant": 2.234, "hse06_gap_between_levels_at_gamma_ev": 6.266, "failures": [], "structure_from_the_learned_potential": {"cubic_cell_side_angstrom": 11.409, "positions_angstrom": {"B": [[2.88, 5.535, 3.424], [7.248, 5.957, 4.229], [1.443, 4.597, 0.767], [9.594, 3.36, 5.592]], "Ge": [[2.349, 8.783, 5.655], [3.963, 2.959, 9.978], [11.0, 2.278, 9.784], [9.494, 11.404, 7.933], [5.148, 10.615, 3.05], [7.068, 2.582, 6.475], [11.248, 7.653, 7.241]], "O": [[5.367, 6.83, 10.048], [4.446, 11.334, 4.49], [8.82, 1.102, 0.858], [3.037, 6.875, 3.488], [8.469, 10.262, 10.873], [9.103, 10.093, 1.909], [4.803, 3.472, 4.457], [3.85, 6.675, 0.647], [1.689, 7.461, 10.599], [9.169, 0.72, 6.385], [8.922, 9.245, 4.359], [3.971, 1.054, 6.926], [5.541, 7.892, 7.799], [6.87, 10.587, 3.242], [5.919, 3.862, 6.75], [7.632, 2.788, 10.59], [0.085, 0.1, 5.257], [0.874, 8.46, 8.42], [4.021, 4.571, 10.619], [10.449, 2.491, 4.964], [5.457, 2.712, 9.16], [3.897, 1.744, 11.203], [1.201, 4.971, 6.818], [11.013, 10.575, 7.65], [1.024, 7.644, 5.917], [10.219, 3.039, 11.143], [3.665, 4.803, 2.574], [6.246, 5.361, 0.574], [2.17, 9.276, 3.996], [7.294, 5.446, 2.976], [1.337, 1.122, 7.393], [2.198, 8.387, 1.574], [9.648, 8.113, 6.582], [10.945, 11.001, 0.287], [6.654, 0.47, 9.819], [6.145, 9.342, 9.871], [8.317, 3.725, 1.414], [0.935, 1.266, 10.194], [5.81, 3.327, 2.087], [9.775, 1.118, 9.242], [4.055, 8.338, 5.747], [3.461, 2.169, 2.432], [8.242, 3.241, 5.365], [2.039, 0.33, 0.995], [1.53, 3.445, 0.375], [7.696, 2.177, 8.039], [2.053, 10.211, 6.598], [1.62, 10.137, 10.327], [4.558, 8.976, 2.837], [5.407, 10.344, 6.759], [1.379, 5.839, 1.167], [10.813, 6.177, 8.085], [6.346, 1.192, 5.741], [2.844, 2.821, 8.652], [3.538, 8.706, 9.284], [3.768, 5.249, 6.108], [6.92, 8.498, 5.768], [1.996, 4.887, 4.254], [11.326, 3.557, 8.658], [8.179, 10.333, 8.321], [4.632, 0.02, 1.606], [8.329, 6.657, 4.703], [9.207, 0.392, 3.819], [10.047, 4.297, 6.458], [6.104, 5.808, 4.984], [2.499, 2.935, 5.985]], "Si": [[5.164, 4.629, 5.561], [9.356, 10.994, 0.603], [1.023, 11.381, 11.178], [5.48, 8.755, 6.459], [4.408, 3.388, 2.888], [1.928, 8.728, 9.609], [8.764, 2.629, 0.316], [6.862, 2.015, 9.426], [0.778, 11.191, 6.699], [2.305, 7.104, 0.612], [11.19, 4.698, 7.532], [8.471, 8.113, 5.424], [5.107, 8.226, 9.3], [10.094, 0.901, 5.05], [3.046, 8.407, 2.96], [4.912, 5.801, 11.187], [2.704, 1.984, 7.27], [6.921, 4.469, 1.755], [3.463, 1.089, 1.204], [2.337, 4.522, 5.795], [5.026, 0.293, 5.972], [7.337, 10.424, 9.733], [8.477, 10.421, 3.35]]}}, "structure_relaxed_by_dft": {"cubic_cell_side_angstrom": 11.36, "positions_angstrom": {"B": [[2.847, 5.507, 3.385], [7.207, 5.924, 4.267], [1.483, 4.594, 0.501], [9.508, 3.386, 5.575]], "Ge": [[2.32, 8.758, 5.614], [3.894, 2.969, 9.981], [11.014, 2.271, 9.786], [9.448, 0.053, 7.882], [5.134, 10.558, 3.063], [7.006, 2.565, 6.466], [11.181, 7.641, 7.219]], "O": [[5.405, 6.762, 9.987], [4.401, 11.247, 4.504], [8.777, 1.035, 0.838], [3.005, 6.846, 3.457], [8.468, 10.163, 10.775], [9.048, 9.998, 1.892], [4.772, 3.482, 4.453], [3.919, 6.709, 0.667], [1.762, 7.368, 10.498], [9.145, 0.798, 6.333], [8.929, 9.232, 4.362], [3.94, 1.068, 6.932], [5.576, 7.792, 7.721], [6.852, 10.549, 3.26], [5.843, 3.83, 6.769], [7.632, 2.793, 10.561], [0.108, 0.167, 5.21], [0.89, 8.441, 8.37], [4.021, 4.566, 10.658], [10.376, 2.56, 4.896], [5.41, 2.712, 9.192], [3.839, 1.728, 11.181], [1.142, 4.977, 6.776], [10.937, 10.521, 7.573], [0.979, 7.631, 5.868], [10.22, 2.984, 11.171], [3.641, 4.775, 2.537], [6.279, 5.327, 0.611], [2.152, 9.263, 3.954], [7.236, 5.355, 3.038], [1.302, 1.135, 7.396], [2.171, 8.345, 1.537], [9.569, 8.089, 6.594], [10.916, 10.881, 0.285], [6.625, 0.467, 9.846], [6.137, 9.281, 9.791], [8.293, 3.633, 1.482], [0.964, 1.195, 10.153], [5.767, 3.266, 2.073], [9.765, 1.137, 9.213], [4.019, 8.284, 5.717], [3.399, 2.153, 2.451], [8.152, 3.259, 5.348], [2.021, 0.286, 1.039], [1.539, 3.521, 11.273], [7.633, 2.134, 8.026], [2.047, 10.195, 6.552], [1.686, 10.045, 10.307], [4.539, 8.927, 2.807], [5.335, 10.28, 6.787], [1.461, 5.753, 1.093], [10.743, 6.179, 8.094], [6.302, 1.166, 5.726], [2.815, 2.868, 8.62], [3.571, 8.635, 9.173], [3.71, 5.247, 6.103], [6.873, 8.52, 5.679], [1.965, 4.862, 4.218], [11.279, 3.565, 8.661], [8.111, 10.351, 8.234], [4.639, 0.035, 1.624], [8.293, 6.641, 4.701], [9.191, 0.416, 3.762], [9.943, 4.283, 6.491], [6.069, 5.81, 5.037], [2.452, 2.93, 5.962]], "Si": [[5.115, 4.627, 5.581], [9.326, 10.885, 0.579], [1.044, 11.27, 11.144], [5.446, 8.704, 6.415], [4.373, 3.363, 2.888], [1.974, 8.662, 9.534], [8.746, 2.577, 0.346], [6.817, 2.012, 9.43], [0.766, 11.166, 6.66], [2.355, 7.068, 0.582], [11.107, 4.698, 7.536], [8.43, 8.104, 5.407], [5.133, 8.143, 9.217], [10.066, 0.961, 4.988], [3.018, 8.374, 2.926], [4.955, 5.785, 11.172], [2.668, 1.998, 7.26], [6.905, 4.401, 1.794], [3.437, 1.063, 1.232], [2.285, 4.518, 5.767], [4.977, 0.278, 5.984], [7.31, 10.378, 9.669], [8.461, 10.383, 3.336]]}}, "run_times": ["melt and quench on the learned potential PET-MAD-S 1.6 (with VASP's single points, to correct its pressure), 6 runs (97 to 100 atoms): 5,039 to 9,096 s each on 4 vCPUs (AMD EPYC).", "r²SCAN+rVV10 relaxation in VASP, 6 runs (97 to 100 atoms): 554 to 1,550 s each on 16 vCPUs (AMD EPYC, Intel Xeon).", "r²SCAN response to a field in VASP, 4 runs (97 to 100 atoms): 1,695 to 2,457 s each on 16 vCPUs (AMD EPYC).", "r²SCAN response to a field in VASP (again, by damped steps, as the Born charges had missed their sum rule) (100 atoms): 3,336 s on 16 vCPUs (AMD EPYC).", "r²SCAN+rVV10 force constants in VASP, 4 runs (97 to 100 atoms): 1,231 to 1,546 s each on 16 vCPUs (AMD EPYC).", "r²SCAN+rVV10 elastic constants in VASP, 6 runs (97 to 100 atoms): 1,417 to 2,894 s each on 16 vCPUs (AMD EPYC, Intel Xeon).", "HSE06 levels in VASP, 4 runs (97 to 100 atoms): 197 to 243 s each on 16 vCPUs (AMD EPYC).", "r²SCAN optical spectrum in VASP, 4 runs (97 to 100 atoms): 839 to 1,154 s each on 16 vCPUs (AMD EPYC)."]}